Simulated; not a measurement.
{"formula": "CaCuMgF6", "space_group": "P-31c", "property": "relaxed structure and formation energy", "method": {"name": "r²SCAN", "program": "dft", "known_error": "On oxides and halides in our tests, it missed measured formation enthalpies by 0.07 eV per atom and volumes by 1% on average. Its competing phases and elements may have used any of our builds. Put on one zero, their energies agreed within 0.13 meV per atom in nine of ten, but about one magnetic run in fifty ended in another state."}, "notes": ["A learned potential took the relaxation's first steps, and DFT finished it. No distortion of lower symmetry was looked for, except any that an order of spins or orbitals brings, so the crystal may be unstable against one.", "The hull is built from a list of measured and predicted phases of these elements, in the same method. Most of those were relaxed by a learned potential and then loosely by DFT, which in a few left the potential's cell as it was.", "In our tests the cohesive energies of 22 transition metals missed by 0.4 eV per atom on average, and a compound carries its elements' errors in proportion.", "The formation energy is relative to fcc Ca, fcc Cu, hcp Mg and F₂ molecules.", "Our list of phases has no other structure of this formula, so none was compared.", "r²SCAN can choose the wrong magnetic order, or give one to a crystal that really has none."], "caution": "Some of these results are doubtful; see the notes after them.", "values": {"formation_energy_eV_per_atom": -3.264, "energy_above_hull_meV_per_atom": 54, "cohesive_energy_eV_per_atom": 4.7, "band_gap_eV": 1.13, "gap_is_direct": false, "least_direct_gap_eV": 1.16, "density_g_per_cm3": 3.52, "volume_Å3_per_atom": 12.68, "magnetic_order": "ferromagnetic", "kind_of_order_is_decided_in_this_method": false, "net_moment_μB_per_formula_unit": 1.0, "dimensions_of_bonding": 3, "is_polar": false, "nearest_neighbours_Å": {"Mg–F": 1.98, "Cu–F": 2.02, "Ca–F": 2.28}, "neighbours": {"Ca": "6 F at 2.28 Å [CaF₆ octahedron]", "Cu": "6 F at 2.02 Å [CuF₆ octahedron, angles 82 to 94°]", "Mg": "6 F at 1.98 Å [MgF₆ octahedron, angles 84 to 93°]", "F": "1 Mg at 1.98 Å, 1 Cu at 2.02 Å and 1 Ca at 2.28 Å"}, "shortest_distances_of_other_pairs_Å": {"Cu–Mg": 3.0, "Ca–Cu": 3.87, "Ca–Mg": 3.87}, "lowest_mixture_of_other_formulas": [{"formula": "CaCuF4", "space_group": "I4/mcm", "share_of_atoms": 0.667, "formation_energy_eV_per_atom": -3.06, "structure_is_from": "the Materials Project"}, {"formula": "MgF2", "space_group": "P4_2/mnm", "share_of_atoms": 0.333, "formation_energy_eV_per_atom": -3.835, "structure_is_from": "the Materials Project"}], "energy_above_that_mixture_meV_per_atom": 54}, "structure": {"cell": {"a": 5.198, "c": 9.756}, "sites": [["Ca", "2b", 0, 0, 0], ["Cu", "2c", "1/3", "2/3", 0.25], ["Mg", "2d", "2/3", "1/3", 0.25], ["F", "12i", 0.0055, 0.3562, 0.6387]], "relaxed_in": "r²SCAN", "before_relaxation": {"source": "a calculated one from the Alexandria database", "space_group": "P-31c", "cell": {"a": 5.266, "c": 9.851}, "sites": [["Ca", "2b", 0, 0, 0], ["Cu", "2c", "1/3", "2/3", 0.25], ["Mg", "2d", "2/3", "1/3", 0.25], ["F", "12i", 0.006, 0.3561, 0.6383]]}}, "notes_on_the_results": {"notes": ["The lowest orders that were compared lie within 1 meV per magnetic atom of each other, so in this method the crystal would order only below about 10 K, if at all, unless other pairs of spins couple more strongly.", "In a separate calculation of its elastic constants at 0 K, a strain lowered the structure's energy, so it came out mechanically unstable. These values are for it undistorted.", "Through its 6 F, Ca shares corners with 6 Cu and 6 Mg. Through its 6 F, Cu shares edges with 3 Mg, and corners with 6 Ca. Through its 6 F, Mg shares edges with 3 Cu, and corners with 6 Ca.", "The magnetic order is undecided, since the lowest states are too close to rank with confidence.", "A distortion to a lower symmetry strains the crystal by up to 2.4% and shifts atoms by up to 0.08 Å, which is averaged out in the structure that is given. Before that averaging, Cu has 6 F (2 at 1.90, 2 at 2.08 and 2 at 2.09 Å).", "The band gap is indirect, from Γ to M. Both edges of the gap belong to the minority spin. The least direct gap within one spin lies at M.", "Without a U, the gap in r²SCAN of a compound with moments on an open d shell can be several times too narrow."]}, "run_times": {"relaxation_and_ground_state": ["The learned potential PET-MAD, first guess at the structure, which DFT may not use (18 atoms): 10 s on 4 vCPUs (Intel Xeon).", "r²SCAN single point, 5 runs (18 atoms, spin-polarised): from 17 s (75 k-points, light settings) to 45 s (108 k-points, light settings) on 4 vCPUs (AMD EPYC), summing to 2.4 min.", "r²SCAN single point, 2 runs (spin-polarised): 36 s (18 atoms, 500 k-points) and 38 s (36 atoms, 48 k-points, light settings) on 16 vCPUs (AMD EPYC).", "r²SCAN relaxation (18 atoms, 196 k-points, spin-polarised, 4 steps): 46 s on 16 vCPUs (AMD EPYC).", "r²SCAN single point, 3 runs (18 atoms, light settings): from 9 s (108 k-points) to 25 s (60 k-points, spin-polarised) on 4 vCPUs (AMD EPYC), summing to 50 s.", "r²SCAN single point, 15 runs (spin-polarised): from 9 s (18 atoms, 75 k-points, light settings) to 43 s (36 atoms, 112 k-points) on 16 vCPUs (AMD EPYC), summing to 4.3 min.", "r²SCAN relaxation, 2 runs (spin-polarised): 26 s (18 atoms, 108 k-points, 10 steps) and 45 s (36 atoms, 48 k-points, 8 steps) on 16 vCPUs (AMD EPYC).", "r²SCAN single point with band energies, 2 runs (18 atoms, 160 k-points, spin-polarised): 14 s (bands at 23 k-points) and 28 s (bands at 78 k-points) on 16 vCPUs (AMD EPYC).", "Together these used 2.4 vCPU-hours."]}}